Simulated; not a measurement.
{"formula": "LiWF6", "space_group": "P-1", "property": "magnetic ground state among collinear orders", "method": {"name": "r²SCAN+U (U = 3 eV on W)", "program": "dft", "known_error": "On oxides and halides with a U in our tests, it told rightly whether a magnet has a net moment or is an antiferromagnet in 158 of 184, missed measured ordered moments by 0.3 μB on average, and gave an order to 10 of 11 that really have none. Its competing phases and elements may have used any of our builds. Put on one zero, their energies agreed within 0.13 meV per atom in nine of ten, but about one magnetic run in fifty ended in another state."}, "notes": ["The moments are spins alone, and a site's is that within a sphere whose radius is about 0.4 of its atom's shortest bond. That holds only a third to three quarters of a 4d or 5d ion's spin.", "The values with spin–orbit coupling rest on a further run, with no atom moved and the spins started along c. All the others leave it out.", "The gap in r²SCAN+U may be too narrow, but a U on Mo or W can also open a gap in a crystal that is really a metal.", "The magnetic orders were compared without spin–orbit coupling, which is strong on W, and can change which is lowest.", "A U can give moments to a compound with one d electron that really has none, as it does the metal SrVO₃, and VO₂, whose ions really pair."], "caution": "Some of these results are doubtful; see the notes after them.", "structure": {"cell": {"a": 5.081, "b": 5.014, "c": 5.333, "alpha": 64.19, "beta": 63.65, "gamma": 61.81}, "sites": [["Li", "1a", 0, 0, 0], ["W", "1h", 0.5, 0.5, 0.5], ["F", "2i", 0.1359, 0.7393, 0.7392], ["F", "2i", 0.2573, 0.6359, 0.2506], ["F", "2i", 0.3676, 0.1493, 0.7439]], "relaxed_in": "r²SCAN+U (U = 3 eV on W)", "starting_structure": "a calculated one from the Alexandria database"}, "values": {"magnetic_order": "ferromagnetic", "kind_of_order_is_decided_in_this_method": false, "net_moment_μB_per_formula_unit": 1.0, "magnetisation_T": 0.11, "site_moments_μB": {"W": 0.45}, "with_spin_orbit": {"sizes_of_spin_moments_μB": {"W": 0.42}, "net_spin_moment_μB_per_formula_unit": 0.95}, "without_it_on_the_same_k_points": {"sizes_of_spin_moments_μB": {"W": 0.45}, "net_spin_moment_μB_per_formula_unit": 1.0}}, "ground_state": {"method": "r²SCAN+U", "program": "dft", "energy_above_hull_meV_per_atom": 0}, "notes_on_the_results": {"notes": ["The lowest orders that were compared lie within 1 meV per magnetic atom of each other, so in this method the crystal would order only below about 10 K, if at all, unless other pairs of spins couple more strongly.", "The magnetic order is undecided, since the lowest states are too close to rank with confidence. One of them has opposed spins and no net moment, and the values are for another.", "This is the lowest state found from 12 collinear starts. With the full k-points, and relaxed only where that promised a gain, the best other state, in which the share of W–W pairs that are opposed is all at 5.01 Å, none at 5.08 Å and none at 5.33 Å, lies within 0.1 meV per W of it. The gap depends on the order: in r²SCAN+U and on the same k-points, another state, with opposed spins and no net moment, has a gap that is 0.08 eV wider.", "The electrons with a U may settle in several states, and this is the lowest that a search found in this cell."]}}